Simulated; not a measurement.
{"formula": "Na4ZnFeO6", "space_group": "C2", "property": "band gap", "method": {"name": "HSE06, without phonons or spin–orbit coupling", "program": "dft", "known_error": "In our tests on 44 magnetic insulators of 3d metals, HSE06 missed the measured gap, mostly an edge of absorption, by 0.7 eV on average, and was usually too wide."}, "notes": ["Whether the gap is direct is judged in the zone of the magnetic cell, which is twice as large as the crystal's primitive cell and folds its bands.", "HSE06 can hold up moments and open a false gap in a compound that is really a metal, as many with one d electron or a mixed valence are.", "The remaining notes are on the crystal's structure and ground state.", "r²SCAN+U can choose the wrong magnetic order, or give one to a crystal that really has none."], "caution": "The crystal's structure or ground state is in some doubt; see the notes after the results.", "values": {"band_gap_eV": 1.1, "gap_type": "indirect, but nearly direct", "least_direct_gap_eV": 1.13, "sizes_of_the_largest_moments_within_atomic_spheres_μB": {"Fe": 2.75, "O": 0.31, "Zn": 0.11}}, "structure": {"cell": {"a": 5.383, "b": 9.113, "c": 5.616, "beta": 110.14}, "sites": [["Na", "2a", 0, 0, 0], ["Na", "2a", 0, 0.318, 0], ["Na", "2a", 0, 0.659, 0], ["Na", "2b", 0, 0.1576, 0.5], ["Zn", "2b", 0, 0.8231, 0.5], ["Fe", "2b", 0, 0.4856, 0.5], ["O", "4c", 0.1909, 0.647, 0.7032], ["O", "4c", 0.229, 0.4746, 0.3057], ["O", "4c", 0.2278, 0.3528, 0.7118]], "relaxed_in": "r²SCAN+U (U = 2.5 eV on Fe)", "starting_structure": "a calculated one from the Open Quantum Materials Database"}, "ground_state": {"method": "r²SCAN+U", "program": "dft", "energy_above_hull_meV_per_atom": 52, "band_gap_eV": 0.32, "magnetic_order": "antiferromagnetic"}, "notes_on_the_results": {"notes": ["The remaining notes are on the crystal's structure and ground state.", "In its magnetic order, a distortion strains the crystal by up to 0.4% and shifts atoms by up to 0.02 Å, which is averaged out in the structure that is given."]}, "run_times": {"this_property": ["HSE06 single point with band energies (24 atoms, 32 k-points, bands at 5 k-points, spin-polarised): 57 s on 16 vCPUs (AMD EPYC)."]}}